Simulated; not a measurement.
{"formula": "Rh4Sn3Ge", "space_group": "Pm", "property": "electric field gradients and quadrupole couplings", "method": {"name": "r²SCAN", "program": "dft", "known_error": "In our tests on 74 crystals, 83 quadrupole couplings of various elements lay typically 10% from the measured ones, and within 25% four times in five, though small ones can be far off."}, "notes": ["The gradients are for atoms at rest. Vzz is the tensor's principal value of largest size. A coupling is the size of eQVzz/h, for the isotope's tabulated quadrupole moment Q (Stone, IAEA, INDC(NDS)-0833, 2021). A site's number counts its element's sites in the structure's order.", "Spin–orbit coupling is left out, which can move the gradients at and beside Sn. In our tests it moved some heavy elements' by next to nothing, and Bi's in Bi₂Se₃ by over half."], "caution": "Some of these results are doubtful; see the notes after them.", "values": {"sites": {"Rh1": {"Vzz_1e21_V_per_m2": -8.19, "asymmetry": 0.31}, "Rh2": {"Vzz_1e21_V_per_m2": -5.83, "asymmetry": 0.79}, "Rh3": {"Vzz_1e21_V_per_m2": -8.15, "asymmetry": 0.13}, "Rh4": {"Vzz_1e21_V_per_m2": -6.07, "asymmetry": 0.77}, "Sn1": {"Vzz_1e21_V_per_m2": -6.57, "asymmetry": 0.92}, "Sn2": {"Vzz_1e21_V_per_m2": 7.08, "asymmetry": 0.37}, "Sn3": {"Vzz_1e21_V_per_m2": 6.66, "asymmetry": 0.99}, "Ge": {"Vzz_1e21_V_per_m2": 5.58, "asymmetry": 0.38, "Vzz_axis": "at 88° to its shortest bond (to Rh)", "isotope": "73Ge", "quadrupole_coupling_size_MHz": 26.4, "highest_NQR_line_MHz": 4.35}}}, "structure": {"cell": {"a": 5.788, "b": 3.796, "c": 6.531, "beta": 90.19}, "sites": [["Rh", "1a", 0, 0, 0], ["Rh", "1a", 0.4799, 0, 0.9413], ["Rh", "1b", 0.0094, 0.5, 0.4647], ["Rh", "1b", 0.4924, 0.5, 0.5366], ["Sn", "1a", 0.2896, 0, 0.3161], ["Sn", "1a", 0.7851, 0, 0.6464], ["Sn", "1b", 0.7094, 0.5, 0.1533], ["Ge", "1b", 0.2097, 0.5, 0.8239]], "relaxed_in": "r²SCAN", "starting_structure": "a calculated one from the Open Quantum Materials Database"}, "ground_state": {"method": "r²SCAN", "program": "dft", "energy_above_hull_meV_per_atom": 40, "magnetic_order": "none"}, "notes_on_the_results": {"notes": ["By Löwdin's projections, Ge's p orbital along the axis of Vzz holds 0.83 electrons, and the two across it 0.90 each on average. These counts move charge from anions to cations, so they compare only between sites with like neighbours, and to about 0.03 electron. In our tests an imbalance of under 0.2 electron followed the gradient poorly.", "At Rh1, Rh2, Rh3, Rh4, Sn1, Sn2 and Sn3, a coarser mesh of k-points may change the gradient by up to a quarter, or by 0.04 × 10²¹ V/m² where it is small.", "Where the asymmetry is near 1, Vzz's sign and axis say little."]}, "run_times": {"this_property": ["r²SCAN single point with electric field gradients, 2 runs (8 atoms): 41 s (1,260 k-points) and 70 s (2,700 k-points) on 16 vCPUs (AMD EPYC).", "r²SCAN single point (8 atoms, 616 k-points): 27 s on 16 vCPUs (AMD EPYC).", "Together these used 37 vCPU-minutes."]}}